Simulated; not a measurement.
{"formula": "BaWS4", "space_group": "P2_1/c", "property": "spin–orbit splittings at the band edges", "method": {"name": "r²SCAN with spin–orbit coupling", "program": "dft", "known_error": "In our tests on 11 semiconductors with no atom heavier than tellurium, r²SCAN's split-off energies were typically 5% under the measured ones (in Carrier and Wei, arXiv:cond-mat/0403409), while its gaps are usually too narrow, and its spin splittings have had only one test against measurement (Sakano et al., arXiv:1205.3005)."}, "notes": ["The bands, and so the gap, were made self-consistent with spin–orbit coupling, with no atom moved.", "The crystal has an inversion, which with time reversal keeps every level twofold, so no band's spins are split.", "Coordinates of k are in the reciprocal axes of the conventional cell.", "The remaining notes are on the crystal's structure and ground state.", "The gap in r²SCAN+rVV10 is typically 20 to 30% too narrow, by our tests."], "structure": {"cell": {"a": 8.153, "b": 9.485, "c": 10.87, "beta": 126.65}, "sites": [["Ba", "4e", 0.1417, 0.1772, 0.2573], ["W", "4e", 0.3239, 0.6787, 0.2045], ["S", "4e", 0.1069, 0.6442, 0.6227], ["S", "4e", 0.2353, 0.5128, 0.2952], ["S", "4e", 0.331, 0.6058, 0.0177], ["S", "4e", 0.37, 0.2513, 0.1126]], "relaxed_in": "r²SCAN+rVV10", "starting_structure": "a calculated one from the Alexandria database"}, "values": {"r²SCAN_gap_without_the_coupling_eV": 2.02, "r²SCAN_gap_with_the_coupling_eV": 2.01, "valence_top_at": "zone-boundary point k = (0.5, 0, 0)", "conduction_bottom_at": "zone-boundary point k = (0.5, 0, 0)", "valence_spin_splitting_meV": 0, "valence_spin_splitting_coefficient_α_eV_Å": 0, "conduction_spin_splitting_meV": 0, "conduction_spin_splitting_coefficient_α_eV_Å": 0}, "ground_state": {"method": "r²SCAN+rVV10", "program": "dft", "energy_above_hull_meV_per_atom": 51, "magnetic_order": "none"}, "notes_on_the_results": {"notes": ["Without the coupling, neither edge is a threefold level that lies clear of the other bands, so no split-off energy is given."]}, "run_times": {"this_property": ["r²SCAN single point (24 atoms, 16 k-points): 19 s on 4 vCPUs (AMD EPYC).", "r²SCAN single point (24 atoms, 60 k-points): 16 s on 16 vCPUs (AMD EPYC).", "r²SCAN single point with band energies, 2 runs (24 atoms, 16 k-points): 13 s (bands at 28 k-points) and 22 s (bands at 68 k-points) on 16 vCPUs (AMD EPYC).", "r²SCAN+SOC single point with band energies (24 atoms, 16 k-points, with a search for the band edges over many further k-points): 35 s on 16 vCPUs (AMD EPYC).", "Together these used 24 vCPU-minutes."]}}